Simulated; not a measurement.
{"title": "Si₂H₆(g) → SiH₃* + SiH₃*, at two atoms of one trimer (bare As and bare As) on GaAs(111)B-2×2", "sort": "dissociative adsorption", "process": "epitaxy on GaAs from the vapour, or its doping, pretreatment or contamination", "equation": "Si₂H₆(g) → SiH₃* + SiH₃*", "surface": "GaAs(111)B-2×2: one As trimer and one rest atom in each 2×2 unit. It is clean. The site is two atoms of one trimer (As and As), which are bare. In the equation, * marks a group on the surface.", "molecules": ["disilane"], "series": [{"series": "dissociative adsorption, as the face changes (reaction: Si₂H₆(g) → SiH₃* + SiH₃*; crystal: GaAs; cover of the other sites: none)", "what_changes": "the face", "here": "(111)B-2×2, at two atoms of one trimer (bare As and bare As)"}, {"series": "dissociative adsorption, as the reaction changes (crystal: GaAs; face: (111)B-2×2; cover of the other sites: none; at two atoms of one trimer (bare As and bare As))", "what_changes": "the reaction", "here": "Si₂H₆(g) → SiH₃* + SiH₃*"}, {"series": "dissociative adsorption, as the crystal changes (reaction: Si₂H₆(g) → SiH₃* + SiH₃*; face: (111)B-2×2; cover of the other sites: none; at two atoms of one trimer (bare As and bare As))", "what_changes": "the crystal", "here": "GaAs"}], "method": {"slab": "The slab has 6 atomic layers, and was built at the bulk's r²SCAN+rVV10 lattice constants. Its lowest two layers are held, as is the underside's ending of H on three dangling bonds in four and AsH₃ on the fourth. The top's reconstruction and cover were chosen, and weren't tested against others. For this record DFT relaxed all but the 45 held atoms of the slab's 102 (Ga₃₆As₄₈H₁₈), in a periodic cell of 13.83 by 13.83 Å at 60° (1.66 nm²) that is 30 Å high.", "dft": "Plane-wave PAW DFT in our DFT code, with a cutoff of 510 eV (around which the plane waves fade out), a 2×2 mesh of k-points shifted from Γ by 0.5 and 0.5 of a step, Gaussian smearing of 0.02 eV and a dipole correction. Each gas is one molecule in a box, at the same cutoff. Structures were converged on r²SCAN+rVV10's own forces, to 0.03 eV/Å unless a doubt says otherwise, by our optimiser, in which a learned potential only chooses the next point. Each energy is then a single point with a search for lower electronic states, magnetic ones included. The values in HSE06-D3(BJ), rev-vdW-DF2, RPBE and ωB97M-V are such single points on r²SCAN+rVV10's structures, and not those methods' own minima or saddles. RPBE has no dispersion term, so can put a state that dispersion binds, as it does a large adsorbed molecule, far too high.", "search": "Paths were searched with the potential PET-MAD (PET-MAD-S 1.6, learned from r²SCAN without spin), with D3(BJ) added. From 2 choices of reacting atoms it relaxed 112 poses with the bonds half made, tried to climb from 18 of them to saddles, and drove the bonds from 10 other starts, and found 26 paths, repeats included. 3 of the lowest paths were then tried in DFT. The record gives one that runs downhill from the gas if there is one, and otherwise the lowest, preferring those without side reactions. Each saddle has a negative curvature in DFT, and was followed down on both sides. A lower path, or another reaction altogether, may exist. Any barrier between the gas and the path's start wasn't searched for in DFT.", "zero_point_terms": "They are harmonic, from the vibrations of 13 atoms at and around the reacting bonds, with all the others held. Each is for r²SCAN+rVV10's own states, and needn't suit a method whose value is between others.", "warnings": "The optimiser's points go through the program's interface for dynamics, which can warn of a trajectory's energy whenever the search jumps to an unrelated structure. A real change of electronic state at a given structure shows against its single point, and is then listed as a doubt."}, "known_errors": ["This sort of step missed our check against measurements. Against 3 measured activation energies of hydrides' and HCl's sticking on Si(001) and Ge(001), with zero-point terms added and the lowest of our mechanisms for each, r²SCAN+rVV10 was off by 0.33 eV on average (98% of their mean size), and too low in each. On the same structures the error was 0.26 eV (77%) in HSE06-D3(BJ), 0.21 eV (62%) in rev-vdW-DF2, 0.19 eV (57%) in RPBE. An apparent activation energy of sticking is only a rough measure of the saddle's energy from the gas.", "In 94 random steps of this kind, a second search with two to four times the tries found a path more than 0.1 eV lower, or one with no barrier, in 6, where barriers averaged 1.0 eV. Six slower ones hadn't ended, and neither search can find a mechanism that wasn't among its routes.", "On our structures, mostly of non-metals, VASP's single points repeated 133 of r²SCAN+rVV10's barriers to 0.008 eV on average (1% of their mean size), and 159 reaction energies to 0.012 eV (1%). A finer k-mesh moved such values by under 0.01 eV on average (under 1%), and by 0.17 eV at most.", "Energies are electronic ones, extrapolated to no smearing, with no zero-point, thermal or entropy terms and no spin–orbit coupling. They hold for this slab and coverage, and the slab's size wasn't varied for this case."], "reacting_bonds": {"site_and_mechanism": "SiH₃ goes to a surface As atom and SiH₃ to the other", "bonds_to_form": ["Si103–As97", "Si104–As98"], "bonds_to_break": ["Si103–Si104"], "bonds_free_to_break_or_stay": ["As97–As98"]}, "outcome": "One saddle was found on the path.", "values": [{"quantity": "barrier", "definition": "The energy of the saddle less that of the adsorbed complex. The path itself starts 0.12 eV above the latter, and no barrier between those two was calculated.", "eV": {"r²SCAN+rVV10": 1.93, "HSE06-D3(BJ)": 2.0, "rev-vdW-DF2": 1.8, "RPBE": 1.59, "ωB97M-V": 2.36}, "agreement": "The slab's 4 methods with dispersion span 0.56 eV, or 29% of r²SCAN+rVV10's value.", "zero_point_term_to_add_eV": {"r²SCAN+rVV10": -0.03}}, {"quantity": "saddle's energy from the gas", "definition": "The energy of the saddle less that of the reactants apart. It's negative where the saddle lies below the gas's level.", "eV": {"r²SCAN+rVV10": 1.54, "HSE06-D3(BJ)": 1.38, "rev-vdW-DF2": 1.45, "RPBE": 1.95, "ωB97M-V": 1.86}, "agreement": "The slab's 4 methods with dispersion agree on the sign, and span 0.48 eV, or 31% of r²SCAN+rVV10's value. RPBE, without dispersion, has the same sign as r²SCAN+rVV10.", "zero_point_term_to_add_eV": {"r²SCAN+rVV10": 0.0}}, {"quantity": "reverse barrier", "definition": "The energy of the saddle less that of the path's end.", "eV": {"r²SCAN+rVV10": 1.93, "HSE06-D3(BJ)": 2.12, "rev-vdW-DF2": 1.76, "RPBE": 1.41, "ωB97M-V": 2.44}, "agreement": "The slab's 4 methods with dispersion span 0.68 eV, or 35% of r²SCAN+rVV10's value.", "zero_point_term_to_add_eV": {"r²SCAN+rVV10": -0.04}}, {"quantity": "largest rise", "definition": "Each method's own largest rise from one state to a later one, between the reactants and the products, among the states that it calculated. In r²SCAN+rVV10 it's from the adsorbed complex to the saddle.", "eV": {"r²SCAN+rVV10": 1.93, "HSE06-D3(BJ)": 2.0, "rev-vdW-DF2": 1.8, "RPBE": 1.95, "ωB97M-V": 2.36}, "agreement": "The slab's 4 methods with dispersion span 0.56 eV, or 29% of r²SCAN+rVV10's value.", "zero_point_term_to_add_eV": {"r²SCAN+rVV10": -0.03}}, {"quantity": "adsorption energy", "definition": "The energy of the adsorbed complex less that of the reactants apart. It's negative where the gas binds, before it reacts. Only places near the reacting sites were searched.", "eV": {"r²SCAN+rVV10": -0.39, "HSE06-D3(BJ)": -0.62, "rev-vdW-DF2": -0.35, "RPBE": 0.36, "ωB97M-V": -0.51}, "agreement": "The slab's 4 methods with dispersion agree on the sign, and span 0.27 eV, or 69% of r²SCAN+rVV10's value. RPBE, without dispersion, has the opposite sign to r²SCAN+rVV10.", "zero_point_term_to_add_eV": {"r²SCAN+rVV10": 0.03}}, {"quantity": "reaction energy", "definition": "The energy of the path's end less that of the reactants apart. It's negative where the step releases energy. The product is the minimum in which this path ends, and may not be the lowest.", "eV": {"r²SCAN+rVV10": -0.39, "HSE06-D3(BJ)": -0.74, "rev-vdW-DF2": -0.31, "RPBE": 0.54, "ωB97M-V": -0.58}, "agreement": "The slab's 4 methods with dispersion agree on the sign, and span 0.43 eV, or 110% of r²SCAN+rVV10's value. RPBE, without dispersion, has the opposite sign to r²SCAN+rVV10.", "zero_point_term_to_add_eV": {"r²SCAN+rVV10": 0.04}}], "rate_constants": {"about": "log₁₀ of rates in s⁻¹ over one saddle at one site, by harmonic transition-state theory. Each takes its method's energies, and r²SCAN+rVV10's quantum vibrations of the atoms that the zero-point terms cover, with those under 50 cm⁻¹ raised to that. The spread is that of the methods with dispersion. It isn't the whole error, since tunnelling, other paths, anharmonic motion and the other atoms' entropy are left out. None is given where a barrier is too low for the theory, or from a molecule that the method binds by under 3kT. They haven't been checked against measurements, and aren't rates of growth or etching.", "tables": [{"of": "From the gas over the saddle. It's for a free site and an ideal gas at 1 Torr, and holds while adsorbed molecules mostly desorb again. None is given where they would mostly fill the site.", "rates": [{"celsius": 400, "log10_per_second": {"r²SCAN+rVV10": -9.5, "HSE06-D3(BJ)": -8.3, "rev-vdW-DF2": -8.8, "RPBE": -12.6, "ωB97M-V": -11.9}, "spread_in_decades": 3.6}, {"celsius": 550, "log10_per_second": {"r²SCAN+rVV10": -7.3, "HSE06-D3(BJ)": -6.3, "rev-vdW-DF2": -6.7, "RPBE": -9.8, "ωB97M-V": -9.2}, "spread_in_decades": 2.9}, {"celsius": 700, "log10_per_second": {"r²SCAN+rVV10": -5.7, "HSE06-D3(BJ)": -4.9, "rev-vdW-DF2": -5.2, "RPBE": -7.8, "ωB97M-V": -7.4}, "spread_in_decades": 2.5}]}, {"of": "From the adsorbed complex over the saddle. The molecule can desorb instead, so this doesn't rank gases by how readily they react.", "rates": [{"celsius": 400, "log10_per_second": {"r²SCAN+rVV10": -1.7, "HSE06-D3(BJ)": -2.2, "rev-vdW-DF2": -0.7, "RPBE": null, "ωB97M-V": -5.0}, "spread_in_decades": 4.3}, {"celsius": 550, "log10_per_second": {"r²SCAN+rVV10": 0.9, "HSE06-D3(BJ)": 0.5, "rev-vdW-DF2": 1.7, "RPBE": null, "ωB97M-V": -1.8}, "spread_in_decades": 3.5}, {"celsius": 700, "log10_per_second": {"r²SCAN+rVV10": 2.7, "HSE06-D3(BJ)": 2.4, "rev-vdW-DF2": 3.4, "RPBE": null, "ωB97M-V": 0.5}, "spread_in_decades": 2.9}]}, {"of": "Backwards from the path's end over the saddle.", "rates": [{"celsius": 400, "log10_per_second": {"r²SCAN+rVV10": -1.2, "HSE06-D3(BJ)": -2.6, "rev-vdW-DF2": 0.1, "RPBE": 2.7, "ωB97M-V": -5.0}, "spread_in_decades": 5.1}, {"celsius": 550, "log10_per_second": {"r²SCAN+rVV10": 1.4, "HSE06-D3(BJ)": 0.3, "rev-vdW-DF2": 2.5, "RPBE": 4.6, "ωB97M-V": -1.7}, "spread_in_decades": 4.2}, {"celsius": 700, "log10_per_second": {"r²SCAN+rVV10": 3.2, "HSE06-D3(BJ)": 2.2, "rev-vdW-DF2": 4.1, "RPBE": 5.9, "ωB97M-V": 0.6}, "spread_in_decades": 3.5}]}]}, "states": {"about": "All of these are r²SCAN+rVV10's, unless a key names another method. An atom's number is its place in the cell, and a bonded neighbour is any atom within about 1.3 times the sum of the covalent radii, which at a saddle can be a mere contact. Energies count from the surface before the step, with any arriving gas far away. An imaginary wavenumber is from DFT's curvature along a direction that the optimiser's model gave, so its size is a lower limit. Stiff vibrations are the harmonic ones above 1300 cm⁻¹, of the atoms around the reacting bonds alone. Bader's charges are left out where their basins were doubtful, and on a slab with covalent bonds between like atoms, where their signs can mislead. Löwdin's are on another scale, and are too positive by the electrons that their orbitals miss, as their mean shows. A slab's gap and edges are those of the whole thin slab at its k-points, surface states and underside included, so they aren't the material's own. Those points omit Γ, so they can overstate even the slab's gap, and serve only to compare states. Where a molecule has no bound empty level, its LUMO is a state of its box. The dipole is the whole cell's, and is positive where its positive end is on top.", "in_order": [{"state": "the surface before the step", "is": "a minimum", "lengths_Å": {"As97–As98": 2.48}, "bonded_neighbours_Å": {"As97": "As4 2.45, As98 2.48, As99 2.49", "As98": "As6 2.45, As99 2.48, As97 2.48"}, "loewdin_charges_e": {"As97": 0.08, "As98": 0.08, "mean of all atoms": 0.03}, "gap_eV": {"r²SCAN+rVV10": 1.77, "HSE06-D3(BJ)": 2.16}, "band_edges_from_the_vacuum_eV": {"r²SCAN+rVV10": {"highest_filled": -5.3, "lowest_empty": -3.53}, "HSE06-D3(BJ)": {"highest_filled": -5.48, "lowest_empty": -3.32}}, "dipole_e_Å": -1.54}, {"state": "the arriving gas", "is": "a molecule of Si₂H₆", "lengths_Å": {"Si103–Si104": 2.34}, "stiff_vibrations_per_cm": [2209, 2214, 2215, 2216, 2224, 2225], "bonded_neighbours_Å": {"Si103": "H108 1.48, H109 1.48, H110 1.48, Si104 2.34", "Si104": "H107 1.48, H106 1.48, H105 1.48, Si103 2.34"}, "loewdin_charges_e": {"Si103": 0.4, "Si104": 0.4, "mean of all atoms": 0.05}, "homo_lumo_gap_eV": {"r²SCAN+rVV10": 7.19, "HSE06-D3(BJ)": 7.45}}, {"state": "the adsorbed complex", "is": "a minimum off the path, the lowest that was found with the gas whole, which may lie at another site", "energy_eV": -0.39, "lengths_Å": {"Si103–Si104": 2.35, "Si103–As102": 3.57, "Si103–As97": 3.59}, "stiff_vibrations_per_cm": [2163, 2196, 2201, 2203, 2207, 2211], "bonded_neighbours_Å": {"As97": "As4 2.45, As98 2.48, As99 2.48", "As102": "As12 2.45, As101 2.48, As100 2.48", "Si103": "H110 1.49, H109 1.49, H108 1.49, Si104 2.35", "Si104": "H106 1.49, H107 1.49, H105 1.49, Si103 2.35"}, "loewdin_charges_e": {"As97": 0.08, "As102": 0.08, "Si103": 0.34, "Si104": 0.36, "mean of all atoms": 0.03}, "gap_eV": {"r²SCAN+rVV10": 1.76, "HSE06-D3(BJ)": 2.15}, "dipole_e_Å": -1.56}, {"state": "the path's start", "is": "a minimum", "energy_eV": -0.26, "lengths_Å": {"Si103–As97": 3.89, "Si104–As98": 5.27, "Si103–Si104": 2.34, "As97–As98": 2.48}}, {"state": "the saddle", "is": "a saddle", "energy_eV": 1.54, "lengths_Å": {"Si103–As97": 2.41, "Si104–As98": 2.82, "Si103–Si104": 2.95, "As97–As98": 2.52}, "angles_deg": {"Si104–Si103–As97": 76, "As98–As97–Si103": 115, "Si103–Si104–As98": 92, "As97–As98–Si104": 77}, "imaginary_wavenumber_per_cm": 134, "stiff_vibrations_per_cm": [2121, 2134, 2150, 2193, 2217, 2250], "bonded_neighbours_Å": {"As97": "Si103 2.41, As4 2.51, As99 2.51, As98 2.52", "As98": "As99 2.47, As97 2.52, As6 2.55, Si104 2.82", "Si103": "H108 1.48, H110 1.48, H109 1.50, As97 2.41", "Si104": "H105 1.49, H106 1.49, H107 1.50, As98 2.82"}, "loewdin_charges_e": {"As97": 0.15, "As98": 0.15, "Si103": 0.49, "Si104": 0.27, "mean of all atoms": 0.03}, "gap_eV": {"r²SCAN+rVV10": 1.47, "HSE06-D3(BJ)": 1.82}, "dipole_e_Å": -1.52}, {"state": "the path's end", "is": "a minimum", "energy_eV": -0.39, "lengths_Å": {"Si103–As97": 2.36, "Si104–As98": 2.38, "Si103–Si104": 5.14, "As97–As98": 3.54}, "stiff_vibrations_per_cm": [2192, 2196, 2204, 2216, 2228, 2229], "bonded_neighbours_Å": {"As97": "Si103 2.36, As4 2.42, As99 2.50", "As98": "Si104 2.38, As6 2.47, As99 2.49", "Si103": "H108 1.48, H110 1.48, H109 1.49, As97 2.36", "Si104": "H105 1.48, H107 1.49, H106 1.49, As98 2.38"}, "loewdin_charges_e": {"As97": -0.02, "As98": 0.01, "Si103": 0.47, "Si104": 0.46, "mean of all atoms": 0.03}, "gap_eV": {"r²SCAN+rVV10": 1.75, "HSE06-D3(BJ)": 2.14}, "dipole_e_Å": -1.43}]}, "structures": {"about": "Positions in Å of the reacting groups and the atoms that hold them, with the vacuum along +z. The slab is periodic in its plane, so two bonded atoms may be printed a cell apart. The minima and saddles are r²SCAN+rVV10's.", "the path's start": "As4 8.11 2.07 16.18; As6 11.45 4.00 16.19; As97 8.54 2.74 18.50; As98 10.67 4.01 18.51; As99 8.50 5.23 18.51; Si103 5.31 3.26 20.61; Si104 7.03 2.89 22.15; H105 7.30 1.43 22.28; H106 8.29 3.56 21.73; H107 6.65 3.42 23.49; H108 5.26 4.69 20.21; H109 5.53 2.43 19.40; H110 4.00 2.88 21.21", "the saddle": "As4 8.08 2.02 16.17; As6 11.46 4.01 16.25; As97 8.90 2.77 18.42; As98 10.76 4.45 18.66; As99 8.42 5.23 18.53; Si103 7.67 2.33 20.44; Si104 9.89 4.07 21.32; H105 10.97 3.13 21.71; H106 10.44 5.46 21.33; H107 8.87 4.06 22.41; H108 6.79 3.40 20.96; H109 6.80 1.34 19.73; H110 8.41 1.58 21.48", "the path's end": "As4 8.05 2.00 16.14; As6 11.53 4.05 16.23; As97 8.62 2.49 18.44; As98 11.10 5.02 18.46; As99 8.62 4.98 18.62; Si103 6.68 1.86 19.60; Si104 11.64 3.17 19.86; H105 11.79 1.86 19.17; H106 12.97 3.57 20.42; H107 10.67 3.08 20.98; H108 5.40 2.47 19.16; H109 6.62 0.38 19.44; H110 6.92 2.18 21.03"}, "run_times": ["relaxations with the learned potential PET-MAD and D3(BJ) (102 atoms): 36 s on 8 vCPUs (Intel Xeon).", "search for the step's paths with the learned potential PET-MAD and D3(BJ) (110 atoms): 1,488 s on 16 vCPUs (AMD EPYC).", "r²SCAN+rVV10 relaxation in our DFT code, with the learned potential PET-MAD choosing the steps, 4 runs (102 to 110 atoms): 98 to 637 s each on 16 vCPUs (Intel Xeon).", "r²SCAN+rVV10 single point in our DFT code, with a search for lower electronic states, 7 runs (102 to 110 atoms): 271 to 736 s each on 16 vCPUs (AMD EPYC, Intel Xeon, Intel Xeon 6975P-C).", "r²SCAN+rVV10 relaxation of a molecule in our DFT code, with the learned potential PET-MAD choosing the steps (8 atoms): 16 s on 8 vCPUs (AMD EPYC).", "r²SCAN+rVV10 single point of a molecule in our DFT code, with a search for lower electronic states (8 atoms): 25 s on 8 vCPUs (AMD EPYC).", "r²SCAN+rVV10 search for saddles and their ends in our DFT code, with the learned potential PET-MAD choosing the steps (110 atoms): 7,485 s on 16 vCPUs (Intel Xeon).", "rev-vdW-DF2 single point of a molecule in our DFT code, with a search for lower electronic states (8 atoms): 11 s on 8 vCPUs (AMD EPYC).", "RPBE single point of a molecule in our DFT code, with a search for lower electronic states (8 atoms): 6 s on 8 vCPUs (AMD EPYC).", "HSE06-D3(BJ) single point of a molecule in our DFT code, with a search for lower electronic states (8 atoms): 13 s on 8 vCPUs (AMD EPYC).", "ωB97M-V single point of a molecule in our DFT code, with a search for lower electronic states (8 atoms): 54 s on 8 vCPUs (AMD EPYC).", "rev-vdW-DF2 single point in our DFT code, with a search for lower electronic states (102 atoms): 288 s on 16 vCPUs (Intel Xeon).", "RPBE single point in our DFT code, with a search for lower electronic states (102 atoms): 148 s on 16 vCPUs (AMD EPYC).", "HSE06-D3(BJ) single point in our DFT code, with a search for lower electronic states (102 atoms): 1,326 s on 32 vCPUs (AMD EPYC).", "ωB97M-V single point in our DFT code, with a search for lower electronic states (102 atoms): 4,846 s on 32 vCPUs (Intel Xeon).", "rev-vdW-DF2 single points on 3 structures in our DFT code, with a search for lower electronic states (110 atoms): 693 s on 16 vCPUs (AMD EPYC).", "RPBE single points on 3 structures in our DFT code, with a search for lower electronic states (110 atoms): 541 s on 16 vCPUs (AMD EPYC).", "HSE06-D3(BJ) single points on 3 structures in our DFT code, with a search for lower electronic states (110 atoms): 113 s on one H100.", "ωB97M-V single points on 3 structures in our DFT code, with a search for lower electronic states (110 atoms): 343 s on one H100.", "r²SCAN+rVV10 force constants by finite differences in our DFT code, 4 runs (102 to 110 atoms): 2,413 to 4,768 s each on 16 vCPUs (Intel Xeon).", "r²SCAN+rVV10 force constants by finite differences in our DFT code (8 atoms): 80 s on 8 vCPUs (AMD EPYC)."]}